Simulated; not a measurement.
{"formula": "Y5AsS4", "space_group": "Immm", "property": "relaxed structure and formation energy", "method": {"name": "r²SCAN", "program": "dft", "known_error": "On compounds other than oxides and halides in our tests, it missed measured formation enthalpies by 0.06 eV per atom and volumes by 1.6% on average. Its competing phases and elements may have used one too. Put on one zero, their energies agreed within 0.13 meV per atom in nine of ten, but about one magnetic run in fifty ended in another state."}, "notes": ["A learned potential took the relaxation's first steps, and DFT finished it. No distortion of lower symmetry was looked for, except any that an order of spins or orbitals brings, so the crystal may be unstable against one.", "The hull is built from a list of measured and predicted phases of these elements, in the same method. Most of those were relaxed by a learned potential and then loosely by DFT, which in a few left the potential's cell as it was.", "In our tests the cohesive energies of 22 transition metals missed by 0.4 eV per atom on average, and a compound carries its elements' errors in proportion.", "The states at the Fermi level are averaged over about 0.1 eV.", "A label such as Y1 counts that element's sites, in the structure's order.", "The formation energy is relative to hcp Y (ferromagnetic in r²SCAN, unlike the real metal; the moments lower that metal by about 40 meV per Y atom), black As (not its usual form) and orthorhombic S₈.", "Our list of phases has no other structure of this formula, so none was compared."], "structure": {"cell": {"a": 3.97, "b": 5.586, "c": 19.679}, "sites": [["Y", "2a", 0, 0, 0], ["Y", "4i", 0, 0, 0.2004], ["Y", "4i", 0, 0, 0.3975], ["As", "2d", 0.5, 0, 0.5], ["S", "4j", 0.5, 0, 0.101], ["S", "4j", 0.5, 0, 0.2985]], "relaxed_in": "r²SCAN", "before_relaxation": {"source": "a calculated one from the Alexandria database", "space_group": "Immm", "cell": {"a": 3.973, "b": 5.592, "c": 19.798}, "sites": [["Y", "2a", 0, 0, 0], ["Y", "4i", 0, 0, 0.1999], ["Y", "4i", 0, 0, 0.3977], ["As", "2d", 0.5, 0, 0.5], ["S", "4j", 0.5, 0, 0.101], ["S", "4j", 0.5, 0, 0.2984]]}}, "values": {"formation_energy_eV_per_atom": -2.187, "energy_above_hull_meV_per_atom": 3, "cohesive_energy_eV_per_atom": 5.72, "band_gap_eV": 0.0, "states_at_fermi_level_per_eV_per_atom": 0.41, "unenhanced_sommerfeld_coefficient_mJ_per_K2_per_mol_of_atoms": 0.98, "density_g_per_cm3": 4.93, "volume_Å3_per_atom": 21.82, "magnetic_order": "none", "dimensions_of_bonding": 3, "is_polar": false, "nearest_neighbours_Å": {"Y–S": 2.77, "Y–As": 2.79}, "neighbours": {"Y1": "2 As at 2.79 Å and 4 S at 2.81 Å [YAs₂S₄ octahedron]", "Y2": "6 S (2 at 2.77 and 4 at 2.79 Å) [YS₆ octahedron]", "Y3": "4 S (2 at 2.78 and 2 at 2.79 Å) and 2 As at 2.83 Å [YS₄As₂ octahedron]", "As": "6 Y (2 at 2.79 and 4 at 2.83 Å)", "S1": "6 Y (4 at 2.79 and 2 at 2.81 Å)", "S2": "6 Y (2 at 2.77, 2 at 2.78 and 2 at 2.79 Å)"}, "shortest_distances_of_other_pairs_Å": {"Y–Y": 3.88}, "lowest_mixture_of_other_formulas": [{"formula": "Y4AsS3", "space_group": "I4/mmm", "share_of_atoms": 0.8, "formation_energy_eV_per_atom": -2.172, "structure_is_by_analogy": true}, {"formula": "YS", "space_group": "Fm-3m", "share_of_atoms": 0.2, "formation_energy_eV_per_atom": -2.264, "structure_is_from": "the Materials Project"}], "energy_above_that_mixture_meV_per_atom": 3}, "notes_on_the_results": {"notes": ["Through their 2 As and 4 S, Y1 and Y3 each share edges with 12 Y, and corners with 6 Y (Y–As/S–Y 179 to 180°). Through its 6 S, Y2 shares edges with 12 Y, and corners with 6 Y (Y–S–Y 179 to 180°).", "The relaxed crystal is itself among the listed phases, one from Alexandria.", "No lower state came from starting with parallel spins."]}, "run_times": {"relaxation_and_ground_state": ["The learned potential PET-MAD, first guess at the structure, which DFT may not use (10 atoms): 12 s on 4 vCPUs (AMD EPYC).", "r²SCAN single point, 5 runs (10 atoms): from 13 s (40 k-points, spin-polarised) to 21 s (400 k-points) on 4 vCPUs (AMD EPYC), summing to 82 s.", "r²SCAN relaxation (10 atoms, 240 k-points, 4 steps): 11 s on 16 vCPUs (AMD EPYC).", "r²SCAN single point with band energies (10 atoms, 240 k-points, bands at 176 k-points): 16 s on 16 vCPUs (AMD EPYC).", "Together these used 13 vCPU-minutes."]}}